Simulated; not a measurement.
{"formula": "C6H16In2N2Se5", "space_group": "C2/c", "property": "relaxed structure and formation energy", "method": {"name": "r²SCAN+rVV10", "program": "dft", "known_error": "On molecular and organic crystals with hydrogen in our tests, none with a Hubbard U, it put 14 formation energies 0.1 eV per atom below their measured enthalpies, and made volumes 5% too small, on average. Its competing phases and elements may have used any of our builds. Put on one zero, their energies agreed within 0.13 meV per atom in nine of ten, but about one magnetic run in fifty ended in another state."}, "notes": ["The hull is built from a list of measured and predicted phases of these elements, in the same method. Most of those were relaxed by a learned potential and then loosely by DFT, which in a few left the potential's cell as it was.", "The formation energy leaves out zero-point energy, which matters with so much hydrogen, and in our tests those of compounds rich in N–H bonds lay 0.06 to 0.19 eV per atom below their measured enthalpies.", "The groups are judged by their atoms' distances, and leave out bonds to metals.", "A label such as H1 counts that element's sites, in the structure's order.", "Our list of phases has no other structure of this formula, so none was compared.", "The gap in r²SCAN+rVV10 is typically 20 to 30% too narrow, by our tests."], "structure": {"cell": {"a": 11.865, "b": 11.203, "c": 12.652, "beta": 109.02}, "sites": [["N", "8f", 0.2403, 0.1014, 0.315], ["H", "8f", 0.0863, 0.2002, 0.4039], ["H", "8f", 0.0941, 0.4052, 0.479], ["H", "8f", 0.1146, 0.3043, 0.311], ["H", "8f", 0.1701, 0.2424, 0.6173], ["H", "8f", 0.1822, 0.4386, 0.6872], ["H", "8f", 0.1852, 0.0376, 0.331], ["H", "8f", 0.1987, 0.1382, 0.2366], ["H", "8f", 0.2381, 0.4268, 0.4702], ["In", "8f", 0.1187, 0.2502, 0.895], ["C", "8f", 0.1523, 0.2636, 0.3935], ["C", "8f", 0.1769, 0.3593, 0.4836], ["C", "8f", 0.2333, 0.3031, 0.5981], ["Se", "4e", 0, 0.5929, 0.25], ["Se", "8f", 0.0011, 0.0505, 0.6557], ["Se", "8f", 0.166, 0.3, 0.1045]], "relaxed_in": "r²SCAN+rVV10", "before_relaxation": {"source": "a measured one from the Crystallography Open Database", "space_group": "C2/c", "cell": {"a": 12.022, "b": 11.25, "c": 12.847, "beta": 110.51}, "sites": [["N", "8f", 0.246, 0.1029, 0.3178], ["H", "8f", 0.097, 0.2111, 0.395], ["H", "8f", 0.1047, 0.3969, 0.4739], ["H", "8f", 0.1291, 0.3024, 0.3195], ["H", "8f", 0.1733, 0.2488, 0.6039], ["H", "8f", 0.1828, 0.4395, 0.673], ["H", "8f", 0.1877, 0.0495, 0.3245], ["H", "8f", 0.2179, 0.1388, 0.2463], ["H", "8f", 0.2317, 0.4172, 0.4722], ["In", "8f", 0.1191, 0.2468, 0.8945], ["C", "8f", 0.1559, 0.265, 0.3903], ["C", "8f", 0.1778, 0.3595, 0.4807], ["C", "8f", 0.2299, 0.3028, 0.5947], ["Se", "4e", 0, 0.5977, 0.25], ["Se", "8f", 0.0006, 0.0495, 0.6572], ["Se", "8f", 0.1676, 0.2986, 0.1009]]}}, "values": {"formation_energy_eV_per_atom": -0.296, "energy_above_hull_meV_per_atom": 19, "cohesive_energy_eV_per_atom": 3.91, "band_gap_eV": 2.06, "gap_is_direct": false, "least_direct_gap_eV": 2.12, "density_g_per_cm3": 3.09, "volume_Å3_per_atom": 12.82, "magnetic_order": "none", "covalent_groups_of_non_metals_per_formula_unit": {"C6H16N2": 1, "Se2": 1}, "dimensions_of_bonding": 1, "is_polar": false, "nearest_neighbours_Å": {"N–H": 1.03, "H–C": 1.09, "Se–Se": 2.4, "H–Se": 2.41, "In–Se": 2.58}, "neighbours": {"N": "3 H (2 at 1.03 and 1 at 1.04 Å) and 1 C at 1.49 Å", "H1, H2, H3, H4 and H8": "1 C at 1.09 to 1.10 Å", "H5": "1 N at 1.03 Å, facing 1 Se at 2.56 Å (N–H···Se 143°)", "H6 and H7": "1 N at 1.03 to 1.04 Å, facing 1 Se at 2.41 to 2.48 Å (N–H···Se 152 to 158°)", "In": "4 Se at 2.58 to 2.62 Å [InSe₄ tetrahedron, angles 99 to 118°]", "C1 and C2": "2 H at 1.09 to 1.10 Å (107° apart) and 2 C at 1.52 Å (C–C–C 110°)", "C3": "1 H at 1.10 Å, 1 N at 1.49 Å and 2 C at 1.52 Å", "Se1": "2 H at 2.56 Å (bonded to other atoms) and 2 In at 2.60 Å (In–Se–In 95°)", "Se2": "1 Se at 2.40 Å and 1 In at 2.62 Å (Se–Se–In 94°)", "Se3": "1 H at 2.41 Å (bonded to another atom) and 2 In at 2.58 and 2.61 Å (In–Se–In 81°)"}, "shortest_distances_of_other_pairs_Å": {"In–In": 3.37}, "lowest_mixture_of_other_formulas": [{"formula": "CH4", "space_group": "I-43m", "share_of_atoms": 0.371, "formation_energy_eV_per_atom": -0.258, "structure_is_from": "the Materials Project"}, {"formula": "(NH4)2Se5", "space_group": "P2_1/c", "share_of_atoms": 0.194, "formation_energy_eV_per_atom": -0.278, "structure_is_by_analogy": true}, {"formula": "In2Se3", "space_group": "I4_1/amd", "share_of_atoms": 0.161, "formation_energy_eV_per_atom": -0.674, "structure_is_by_analogy": true}, {"formula": "NH3", "space_group": "P2_13", "share_of_atoms": 0.155, "formation_energy_eV_per_atom": -0.365, "structure_is_from": "the Materials Project"}, {"formula": "C", "share_of_atoms": 0.119}], "energy_above_that_mixture_meV_per_atom": 19}, "measured": ["Measured at 293 K: a = 12.022 Å, b = 11.250 Å, c = 12.847 Å and β = 110.51° (Ewing et al., Journal of Solid State Chemistry, 2011; COD 1563238). The relaxed volume is 2.3% smaller. In the measured cell, the relaxed fractional coordinates put every atom but H within 0.08 Å of its measured place, and every H within 0.24 Å. A measured place of H is often rough, above all where it was found with X-rays, which hardly see H and put it too near the atom that it is bonded to.", "Measured: volume 13.12 Å³/atom (293 K, diffraction)."], "notes_on_the_results": {"notes": ["DFT reaches this structure both by itself and after a learned potential has taken the relaxation's first steps. No distortion of lower symmetry was looked for, except any that an order of spins or orbitals brings, so the crystal may be unstable against one.", "Through its 4 Se, In shares an edge with 1 In, and a corner with 1 In (In–Se–In 95°). That count leaves out N and C.", "The strongest bonds, judged by their lengths, form chains and separate C₆H₁₆N₂ groups, and the shortest contact between those is H–Se at 2.41 Å. Between atoms other than H it is N–Se at 3.36 Å.", "The formation energy is relative to N₂ molecules, H₂ molecules, fcc In, graphite and trigonal Se.", "The relaxed crystal is itself among the listed phases, and the Materials Project or the COD lists a sample in its space group.", "No moments survive from a start with parallel spins.", "The band gap is indirect, from a point near k = (0.35, 0, 0.37) to the zone-boundary point k = (0.5, 0.5, 0). The least direct gap lies at a point near k = (0.53, 0.27, 0.02). Here k is in the reciprocal axes of the conventional cell."]}, "run_times": {"relaxation_and_ground_state": ["The learned potential PET-MAD, first guess at the structure, which DFT may not use (62 atoms): 23 s on 4 vCPUs (AMD EPYC).", "r²SCAN+rVV10 single point, 2 runs (62 atoms, 12 k-points, spin-polarised): 19 to 22 s each on 16 vCPUs (AMD EPYC).", "r²SCAN+rVV10 relaxation, 4 runs (62 atoms): from 19 s (9 k-points, 7 steps) to 38 s (12 k-points, 11 steps) on 16 vCPUs (AMD EPYC), summing to 1.7 min.", "r²SCAN+rVV10 single point with band energies, 3 runs (62 atoms, 12 k-points): from 19 s (bands at 15 k-points) to 35 s (bands at 56 k-points) on 16 vCPUs (AMD EPYC), summing to 84 s.", "Together these used 62 vCPU-minutes."]}}